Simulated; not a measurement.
{"formula": "Y2Mn2O7", "space_group": "Fd-3m", "property": "magnetic ground state among collinear orders", "method": {"name": "r²SCAN+U (U = 1.7 eV on Mn)", "program": "dft", "known_error": "On oxides and halides with a U in our tests, it told rightly whether a magnet has a net moment or is an antiferromagnet in 158 of 184, missed measured ordered moments by 0.3 μB on average, and gave an order to 10 of 11 that really have none."}, "notes": ["The moments are spins alone, and a site's is that within a sphere whose radius is about 0.4 of its atom's shortest bond.", "A label such as O2 counts that element's sites, in the structure's order.", "In our tests on oxides, the gap in r²SCAN with a U missed measured ones by 0.5 eV on average, and was about as often too wide as too narrow."], "caution": "Some of these results are doubtful; see the notes after them.", "structure": {"origin_choice": 2, "cell": {"a": 9.914}, "sites": [["Y", "16c", 0, 0, 0], ["Mn", "16d", 0.5, 0.5, 0.5], ["O", "8a", 0.125, 0.125, 0.125], ["O", "48f", 0.4219, 0.125, 0.125]], "relaxed_in": "r²SCAN+U (U = 1.7 eV on Mn)", "starting_structure": "a measured one from the Crystallography Open Database"}, "values": {"magnetic_order": "ferromagnetic", "kind_of_order_is_decided_in_this_method": true, "net_moment_μB_per_formula_unit": 6.0, "magnetisation_T": 0.57, "site_moments_μB": {"Mn": 2.71, "O2": -0.04}, "list_of_orders": [{"order": "parallel spins", "energy_meV_per_magnetic_atom": 0}, {"order": "spins opposed in 1/4 of the Mn–Mn pairs at 3.51 Å and half at 6.07 Å", "energy_meV_per_magnetic_atom": 5.4}, {"order": "spins opposed in 1/3 of the Mn–Mn pairs at 3.51 Å and 2/3 at 6.07 Å", "energy_meV_per_magnetic_atom": 7.4}, {"order": "spins opposed in 2/3 of the Mn–Mn pairs at 3.51 Å and 2/3 at 6.07 Å", "energy_meV_per_magnetic_atom": 15.2}]}, "measured": ["Measured: saturation moment per atom 0.4818 μB (powder, 5 K, magnetization versus field)."], "ground_state": {"method": "r²SCAN+U", "program": "dft", "energy_above_hull_meV_per_atom": 0}, "notes_on_the_results": {"notes": ["By their coarse meshes of k-points, the list's energies can be several meV off.", "This is the lowest state found from six collinear starts. The list's distances and energies, per Mn, are from rougher runs with fewer k-points, on the structure relaxed from parallel spins. With the two compared states relaxed and with the full k-points, the best other state lies 5.2 meV per Mn higher. The list leaves out further states, from +15.6 up."]}}